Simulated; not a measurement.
{"formula": "NaPaSe2", "space_group": "R-3m", "property": "optical response and colour of a metal", "method": {"name": "r²SCAN+rVV10", "program": "dft", "known_error": "In our tests on 21 metals, its reflectance near 633 nm missed the measured one by 4 percentage points in the median, but by 19 to 28 in copper, TiN and AuAl₂, and in an earlier test by 38 in VN."}, "notes": ["The spectrum is that of independent particles, without local fields or spin–orbit coupling. The free electrons' damping isn't calculated, but taken as 0.1 eV. The transitions between bands are smeared by 0.1 eV, and their lifetimes, which would smooth peaks and dips, are left out.", "A reflectance is a flat surface's at normal incidence, and the colour is that of its mirror reflection in daylight. They and ε are means over polarisations. The film is free-standing and has that mean ε, and the sunlight is AM1.5G. The sphere is far smaller than the wavelength, and a value for a range is a mean over photon energy. The dip is the lowest clear local minimum from 390 to 750 nm, and its place is only rough.", "These are the figures of the magnetic order that is given, and can change much with that order. The plasma energy and colour can be far off if the moments are false. Correlation, which makes the electrons of a narrow f band heavier, is left out, so the real plasma energies are probably lower. Its magnetic order, with its orbitals, has less symmetry than the structure, and so adds to any difference between polarisations. Domains, or warmth, would average that part out. r²SCAN+rVV10 misplaces the f levels of Pa, so the transitions from or to them are unreliable.", "The lowest plasmon is taken as the first energy at which ε₁ rises through zero with an ε₂ under 2, or under 5 if that zero is sharp. The strongest peak of energy loss can lie far higher. Over 8 eV ε₁ often grazes zero, so the plasmon can be many eV wide, and another zero could have counted. Its energy hasn't been tested against measurement.", "The remaining notes are on the crystal's structure and ground state.", "Few compounds of Pa have been made, so a missing competing phase is likelier than usual.", "A partly filled 5f shell has several states in r²SCAN, and a calculation can end in one that is up to 0.1 eV per atom above the lowest, with another gap and another ranking of the magnetic orders.", "r²SCAN puts the filled 5f levels of protactinium too high and the empty ones too low, which can close a gap.", "r²SCAN+rVV10 can give a metal moments that are too large, or that the real one lacks, and can choose the wrong order."], "caution": "The crystal's structure or ground state is in some doubt; see the notes after the results.", "structure": {"cell": {"a": 4.049, "c": 21.441}, "sites": [["Na", "3a", 0, 0, 0], ["Pa", "3b", 0, 0, 0.5], ["Se", "6c", 0, 0, 0.2483]], "relaxed_in": "r²SCAN+rVV10", "starting_structure": "a calculated one from the Open Quantum Materials Database"}, "values": {"unscreened_plasma_energy_of_free_electrons_eV": 1.17, "polarisation_of_plasmon_and_onset": "across c", "lowest_plasmon_eV": 15.04, "interband_onset_eV": null, "reflectance_percent": {"450 nm": 18, "550 nm": 12, "633 nm": 30, "650 nm": 32}, "permittivity_at_633_nm": {"ε1": 1.2, "ε2": 4.1}, "dip_in_reflectance": {"wavelength_nm": 530, "reflectance_percent": 12}, "interband_ε2": {"0.5 eV": 13, "0.75 eV": 9.3, "1 eV": 12, "1.25 eV": 8.1, "1.5 eV": 7.0, "2 eV": 3.5, "3 eV": 2.1, "5 eV": 4.7}, "colour_CIELAB": {"L*": 47, "a*": 22, "b*": -5, "C*": 22}, "sunlight_absorbed_by_an_opaque_piece_percent": 73, "daylight_through_a_10_nm_film_percent": 80, "width_of_hyperbolic_range_eV": null, "absorption_of_a_small_sphere_in_water_um2_per_um3": {"400 to 700 nm": 8.9, "700 to 1350 nm": 8.4}, "mean_interband_ε2_from_800_to_2500_nm": 9.6}, "ground_state": {"method": "r²SCAN+rVV10", "program": "dft", "energy_above_hull_meV_per_atom": 32, "magnetic_order": "antiferromagnetic"}, "notes_on_the_results": {"notes": ["The free electrons' plasma energy is 1.17 eV (1.4 across c and 0.2 along c). The plasmon is given for light polarised across c, where the crystal conducts best. That polarisation's ε₁ first rises through zero at 0.28 eV, but with an ε₂ of 17 that is too damped to count as a plasmon. The lowest zero that is sharp, or has little loss, is the plasmon at 15.04 eV.", "Up to 8 eV, the mean ε₂ of the transitions between bands has 5 peaks, of which the lowest in energy and the most prominent are 12 at 0.5 eV, 14 at 0.9 eV, 7.7 at 4.4 eV and 11 at 7.3 eV. For light polarised across c, the ε₂ of the transitions between bands is already over 1 at 0.3 eV, the lowest energy that is looked at, so no onset is given. A clear window, in which it stays under 1 just above the plasmon, is looked for only where the plasmon lies under 5 eV.", "At 633 nm, by axis, ε is −0.84 + 5.1i across c and 5.4 + 2.0i along c. Depending on the polarisation, the reflectance runs from 18 to 37%, a contrast of 19 points.", "Between 0.5 and 5 eV, a small sphere of it in water absorbs with its most prominent peak at 1.96 eV, where its cross-section for each volume is 23 μm² per μm³ and ε is −0.65 + 4.7i for the polarisation that absorbs most. By 5 eV that cross-section has risen further, to 39. The sphere's plasmon needs ε₁ near −3.5 and a small ε₂.", "From 7.34 eV to 7.52 eV, ε₁ is negative for one polarisation and positive for another, and that is the widest of several such stretches. But to count as hyperbolic it has to be larger in size than ε₂ in both, and no such range is 0.05 eV wide. Within that stretch it comes nearest at 7.43 eV, where ε is −0.65 + 9.1i across c and 1.4 + 13i along c.", "The order of its spins splits polarisations that the structure makes alike, so its contrast between polarisations and any hyperbolic range may owe something to that order, and aren't given as values.", "The remaining notes are on the crystal's structure and ground state.", "The ground state's moments on protactinium are the spins alone, without the orbital moments that spin–orbit coupling brings. The real moments on protactinium, and their order, may be quite different, or they may vanish.", "A distortion to a lower symmetry strains the crystal by up to 1.3%, which is averaged out in the structure that is given.", "Spin–orbit coupling takes the ground state's density of states at the Fermi level from 0.41 to 0.58 per eV per atom. So large a change may come from a sharp peak, and is then unreliable."]}, "run_times": {"this_property": ["r²SCAN+rVV10 single point with independent-particle optics (8 atoms, 432 k-points, 81 empty bands, k·p interpolation between the k-points, spin-polarised): 58 min on 16 vCPUs (Intel Xeon)."]}}